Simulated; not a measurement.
{"formula": "BaSn3As3", "space_group": "R-3", "property": "plasma frequency and Fermi velocity", "method": {"name": "r²SCAN+rVV10", "program": "The DFT code and BoltzTraP2 26.3.1", "known_error": "In our tests on 28 metals, its plasma frequencies missed the measured ones by 13% in the median and were mostly too high, most of all in the magnets Fe and FeSn, at 1.7 and 2.6 times the measured."}, "notes": ["BoltzTraP2 interpolated the bands from 1693 irreducible k-points. The sums over the Fermi surface are at 300 K, without spin–orbit coupling. The plasma frequency is Drude's, unscreened. All electrons are taken to have one mean free path λ, which isn't calculated. Correlations that make electrons heavier are left out."], "structure": {"cell": {"a": 6.989, "c": 30.48}, "sites": [["Ba", "6c", 0, 0, 0.1668], ["Sn", "18f", 0.0005, 0.339, 0.3805], ["As", "18f", 0.0005, 0.3261, 0.574]], "relaxed_in": "r²SCAN+rVV10", "starting_structure": "a calculated one from the Alexandria database"}, "values": {"plasma_frequency_eV": 1.81, "rms_fermi_velocity_1e5_m_per_s": 5.37, "resistivity_times_mean_free_path_1e-16_ohm_m2": 84.5, "lowest_plasma_frequency_eV": 0.67, "highest_plasma_frequency_eV": 2.17, "resistivity_times_mean_free_path_along_best_axis_1e-16_ohm_m2": 59.8, "resistivity_times_mean_free_path_along_worst_axis_1e-16_ohm_m2": 486}, "ground_state": {"method": "r²SCAN+rVV10", "program": "dft", "energy_above_hull_meV_per_atom": 81, "magnetic_order": "none"}, "notes_on_the_results": {"notes": ["The plasma frequency is 2.17 eV in the ab plane and 0.67 along c, with a root mean square of 1.81. On their own k-mesh, these sums have 0.13 states per eV and atom at the Fermi level.", "The resistivity times λ is 59.8 × 10⁻¹⁶ Ω m² in the ab plane and 486 along c, with a harmonic mean of 84.5."]}, "run_times": {"this_property": ["r²SCAN+rVV10 single point with band energies, 9 runs (14 atoms, 108 k-points): from 8 s (bands at 35 k-points) to 2.4 min (bands at 1,693 k-points) on 16 vCPUs, summing to 7.6 min.", "BoltzTraP2, band interpolation and Boltzmann transport, 5 runs (14 atoms): from 4 s (6 bands, 35 irreducible k-points) to 16 s (6 bands, 1,693 irreducible k-points) on 4 vCPUs (AMD EPYC), summing to 33 s.", "Together these used 2.1 vCPU-hours."]}}